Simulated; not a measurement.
{"material": "amorphous Al₀.₅Si₀.₅O₁.₀₇N₀.₄₆ on 4H-SiC", "family": "amorphous insulators on GaN and silicon carbide", "design": {"channel": "4H-SiC", "host": "Al", "guest": "Si", "share": 0.5, "nitrogen": 0.3}, "what": "band alignment of amorphous Al₀.₅Si₀.₅O₁.₀₇N₀.₄₆ on 4H-SiC(0001)", "method": "The line-up is the mean of 10 stacks in r²SCAN, and the insulator's edges are the median of 6 vibrating cells in dielectric-dependent PBE0. All were quenched with the learned potential PET-MAD. The channel's edges are HSE06's, with spin–orbit coupling. The code is our DFT code, but for the channel's lattice and spin–orbit shift and the permittivity, which are VASP's. The interfaces are abrupt, with no interlayer. A stack has a gap if r²SCAN gives it over 0.3 eV at its one k-point. The others are averaged in, and the barriers are unsound if they are the majority. The optical permittivity is from r²SCAN in VASP.", "check_against_measurements": {"summary": "Barriers for holes were compared with 18 photoemission values from three groups, mostly of simple oxides on GaN. A change of insulator within one group's values was 0.63 eV off, against 1.03 eV for predicting no change, but among the metal oxides alone it was hardly better than predicting no change. Barriers for electrons failed the same check (1.6 eV off, no better than no change), and oxynitrides, the interface's own dipole and the other properties are unchecked.", "properties": {"barrier for holes": {"bar": "missed, with an error in a change of 0.63 eV, where 0.5 was allowed and predicting no change gives 1.03", "least_change_taken_as_resolved": "0.65 eV"}}, "failed": {"barrier for electrons": "an error in a change of 1.63 eV, against a bar of 0.50 and 1.60 for predicting no change"}}, "known_limit": "Against 12 measured cases on GaN and SiC, ten of this method's conduction edges were within about 0.8 eV, as often high as low. MgO's was about 3 eV too low, and that of an oxide of Al and Ti 1.5 eV too high. So a change in the barrier for electrons between insulators was no better than predicting none.", "caveats": ["By our own rule, a cell is partly crystallised if its cations' strongest Bragg peak is over half a perfect crystal's. Glassy ones have 0.15 to 0.4 of it, and some lie between.", "The hybrid's gaps of these glasses can miss those of real films by about 2 eV either way. Silica's is 9.9 eV against a measured 8.9 (Afanas'ev and Stesmans, 2000), and MgO's barriers on GaN are 2.3 eV for holes and 0.1 for electrons, against a measured 1.2 and 2.8 (Supardan and colleagues, 2019)."], "against_photoemission": "This very pair wasn't compared. In the check's Al₂O₃ on 4H-SiC, the insulator's conduction edge over the channel's valence edge is 0.82 eV below one group's measured value, and the barrier for holes is 0.71 eV above one group's measured value. In the check's Al₂Hf₂O₇ on 4H-SiC, the insulator's conduction edge over the channel's valence edge is 0.24 eV below one group's measured value, and the barrier for holes is 1.01 eV above one group's measured value. In the check's SiO₂ on 4H-SiC, the insulator's conduction edge over the channel's valence edge is 0.13 eV above one group's measured value, and the barrier for holes is 0.88 eV above one group's measured value. Nitrogen moves the valence edge, and this design may miss by another amount.", "percent_of_stacks_with_a_gap": 90.0, "channel_gap_ev": 3.137, "values": {"electron_barrier_ev": 1.507, "hole_barrier_ev": 1.771, "insulator_gap_ev": 6.415, "density_g_cm3": 2.552, "optical_permittivity": 2.743}, "standard_errors_of_sampling": {"electron_barrier_ev": 0.196, "hole_barrier_ev": 0.186, "insulator_gap_ev": 0.085, "density_g_cm3": 0.016, "optical_permittivity": 0.012}, "partly_crystallised_but_counted_with_the_rest": {"stacks": "0 of 10", "cells_of_the_glass": "0 of 6"}, "definitions": "The barrier for holes is the channel's valence edge less the insulator's, and that for electrons is the insulator's conduction edge less the channel's. By our own rule, the glass's valence edge passes over one filled level for every 20 anions, which in oxides usually puts it 0.2 to 0.7 eV under the highest, and with nitrogen can put it further. Its conduction edge passes over up to as many empty levels that are spread over fewer than ten atoms.", "run_times": ["r²SCAN and HSE06 on the channel's crystal in our DFT code (8 atoms): 8 s on 16 vCPUs (Intel Xeon).", "melt, quench and vibrations of the glass with PET-MAD, 6 runs (126 atoms): 1,967 to 2,327 s each on 4 vCPUs (Intel Xeon).", "r²SCAN relaxation of the glass in our DFT code, 6 runs (126 atoms): 115 to 253 s each on 16 vCPUs (AMD EPYC, Intel Xeon).", "levels of the glass in our DFT code, once with HSE06 and twice with dielectric-dependent PBE0, 6 runs (126 atoms): 173 to 290 s each on 16 vCPUs (AMD EPYC, Intel Xeon).", "melt and quench of the insulator on the channel with PET-MAD, 10 runs (299 atoms): 778 to 2,802 s each on 16 vCPUs (AMD EPYC, Intel Xeon).", "r²SCAN relaxation of the stack in our DFT code, 10 runs (395 atoms): 157 to 637 s each on 16 vCPUs (AMD EPYC, Intel Xeon)."]}